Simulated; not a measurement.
{"property": "adsorption energy", "adsorbate": "Sn(NEtMe)4", "adsorbate_name": "tetrakis(ethylmethylamido)tin", "adsorbate_formula": "C12H32N4Sn", "surface": "α-cristobalite SiO₂(101) with 4.9 single silanols per nm²", "series": ["Adsorption of compounds of Sn on α-cristobalite SiO₂(101) with 4.9 single silanols per nm², changing the ligands", "Adsorption of the compounds M(NEtMe)4 on α-cristobalite SiO₂(101) with 4.9 single silanols per nm², changing the central atom M", "Adsorption of Sn(NEtMe)4 on the metals, nitrides and oxides that meet in selective deposition, changing the surface"], "definition": "The energy of the slab with one adsorbate, less those of the relaxed clean slab and the free adsorbate, so that a negative one means binding. It has no zero-point, thermal or spin–orbit term.", "method": "Plane-wave PAW DFT, with a dipole correction and Gaussian smearing of 0.01 eV, extrapolated to none. r²SCAN+rVV10 relaxed the slabs at a cutoff of 570 eV with the Γ point. rev-vdW-DF2, RPBE-D3, HSE06-D3 and ωB97M-V are self-consistent single points on those structures, at 510 eV (570 for ωB97M-V). D3 is the dftd3 library's, with zero damping for RPBE and Becke–Johnson damping for HSE06. The free adsorbate is in a box, at Γ, relaxed from a conformer that the learned potential OrbMol chose. The DFT code's cutoffs are the middle of a smooth edge, and its single points have its search for lower electronic states. The slab's runs have no spin, and that with the adsorbate was tested for a magnetic state.", "slab": "The slab was cut from the bulk crystal, with two sheets of tetrahedra. Its lowest layers are held at the bulk's places, and their cut bonds are capped with H. Its top was annealed with the learned potential PET-MAD-S 1.6, and r²SCAN+rVV10 then chose among several forms. Its cell has 64 O, 32 Si and 16 H, and one adsorbate on one side, which is 0.61 per nm².", "search": "The learned potential PET-MAD with D3 and another learned potential proposed poses from 240 starts and 48 further moves. DFT took a few steps in 10 trials, and went on to relax 3. The search was for the whole molecule, and didn't look for its reactions, whose products may lie much lower. Starts were put in contact, so a barrier may lie between the gas and a structure here.", "known_errors": "Against 14 measured energies of small molecules on hydroxylated silica, r²SCAN+rVV10 failed our check. It missed them by 0.51 eV on average (95% of their mean), mostly binding too strongly, and changes between like cases by 0.30 eV (326%). The other methods' errors in the energies were 83% in rev-vdW-DF2, 78% in RPBE-D3, 101% in HSE06-D3 and 93% in ωB97M-V. All but one of those cases set a powder against the best site of a small patch of glass, which has deep hollows and strained Si. They leave out additions across a Si–O bond, by a rule made after the first results. On quartz, the one crystal, r²SCAN+rVV10's error was 5%. None of those adsorbates had Sn. In 76 adsorptions of molecules on silicon and, less often, its oxide and nitride, mostly weak ones, the mean differences from our values corrected to CCSD(T) were 8% (0.05 eV) for r²SCAN+rVV10, 10% for rev-vdW-DF2, 12% for ωB97M-V, 15% for RPBE-D3 and 17% for HSE06-D3. In 70 random cases, two searches that were at least as thorough as this one differed by over 0.05 eV in five (by up to 1.2 eV, or about 50%), and in a sixth only one of them found a minimum with the molecule whole. So a lower structure is missed in a few per cent or more. In 25 cases, 1.3 to 2 times the area moved the energy by 0.02 eV on average (1%), and 0.19 at most. In 27 cases on nine crystalline faces, a slab half as thick again moved it by 0.01 eV on average (1%) and 0.08 at most, but on rutile TiO₂(110) the thickness moved it by up to 0.3 eV (12%).", "adsorption_energy_eV": {"r²SCAN+rVV10": -1.51, "rev-vdW-DF2": -1.37, "RPBE-D3": -1.41, "HSE06-D3": -1.49, "ωB97M-V": -1.44}, "agreement": "The 5 functionals agree on the sign. They span 0.14 eV, or 9% of r²SCAN+rVV10's value.", "log10_of_the_desorption_rate_per_s": {"about": "Only an estimate, which takes the binding energy for the barrier. Its prefactor of 1e16 per second is assumed, and could be off by two or three powers of ten. Each 0.1 eV of error in the energy is about another, and r²SCAN+rVV10 mostly binds too strongly, so the true rate is probably higher, and may lie outside the range. A reaction may come first.", "150 °C": {"r²SCAN+rVV10": -2, "range_over_the_functionals": [-2, 0]}, "300 °C": {"r²SCAN+rVV10": 3, "range_over_the_functionals": [3, 4]}}, "in_r²SCAN+rVV10": {"geometry": {"about": "A bond here is a distance within 0.4 Å of the sum of two covalent radii, or 0.3 Å with H.", "binding": "No atom of it is within bonding distance of the surface. It accepts 3 hydrogen bonds.", "hydrogen_bonds_ang": [{"surface O–H···N": 1.67}, {"surface O–H···N": 1.84}, {"surface O–H···N": 1.9}], "height_of_its_lowest_C_over_the_outermost_O_ang": 1.13, "its_most_changed_bonds_free_and_adsorbed_ang": {"Sn–N": [[2.029, 2.083], [2.022, 2.056], [2.037, 2.067], [2.058, 2.063]], "C–N": [[1.453, 1.481], [1.448, 1.474], [1.454, 1.475], [1.45, 1.47]], "C–H": [[1.106, 1.093], [1.104, 1.094], [1.103, 1.094], [1.103, 1.095]]}, "largest_move_in_the_slab_but_for_H_ang": {"O": 0.38}, "shortest_distance_to_its_periodic_images_ang": 4.57}, "parts_of_the_energy_eV": {"straining_the_slab": 0.38, "straining_the_adsorbate": 0.33, "between_its_periodic_images_without_the_slab": -0.01, "joining_the_two_in_those_shapes": -2.21}, "rVV10's_term_within_the_whole_eV": -0.7, "bader_charges_e": {"net_on_the_adsorbate's_atoms": 0.18, "at_its_closest_bonds_before_and_after": {"surface H (which had bonds to 1 O)": [0.62, 0.63], "adsorbate N (which had bonds to 2 C and 1 Sn)": [-1.25, -1.23]}}, "dipole_of_the_free_adsorbate_debye": 0.62, "shift_of_the_vacuum_level_on_adsorption_eV": -1.07, "other_relaxed_structures": [{"binding": "No atom of it is within bonding distance of the surface. It accepts 2 hydrogen bonds.", "energy_from_the_same_zero_eV": -1.38}, {"binding": "It has become C12H33N4Sn (with H from the slab, with no bond to the surface). Within the slab 1 O–H bond opened.", "energy_from_the_same_zero_eV": -1.3}], "structure": {"about": "In Å, from the slab's nearest atom, with z along the outward normal.", "cell_ang": [[12.857, 0.0, 0.0], [-2.052, 12.692, 0.0], [0.0, 0.0, 32.0]], "adsorbate": ["Sn 1.10 0.71 2.45", "C 3.31 4.04 0.71", "C 2.96 2.93 1.69", "N 1.51 2.63 1.75", "C 0.81 3.64 2.57", "H 3.08 3.74 -0.31", "H 2.78 4.97 0.92", "H 4.38 4.25 0.76", "H 3.34 3.19 2.69", "H 3.48 2.02 1.36", "H -0.25 3.40 2.64", "H 1.22 3.71 3.59", "H 0.89 4.62 2.11", "C 1.91 -2.91 2.40", "C 2.01 -1.88 1.29", "N 2.53 -0.55 1.69", "C 3.83 -0.67 2.33", "H 1.39 -2.51 3.28", "H 2.89 -3.26 2.73", "H 1.36 -3.78 2.05", "H 2.68 -2.26 0.51", "H 1.04 -1.74 0.81", "H 3.81 -1.18 3.30", "H 4.28 0.32 2.47", "H 4.50 -1.23 1.66", "C 3.02 1.09 5.14", "C 1.56 1.31 5.44", "N 0.67 0.71 4.46", "C -0.72 0.96 4.82", "H 3.31 1.55 4.19", "H 3.25 0.03 5.09", "H 3.65 1.55 5.91", "H 1.32 0.87 6.42", "H 1.36 2.40 5.55", "H -1.39 0.52 4.08", "H -0.96 2.03 4.91", "H -0.95 0.48 5.78", "C -1.78 -2.05 0.90", "C -1.26 -1.18 2.03", "N -0.65 0.07 1.54", "C -1.65 1.10 1.25", "H -2.24 -2.95 1.32", "H -0.98 -2.37 0.23", "H -2.54 -1.54 0.31", "H -0.52 -1.73 2.61", "H -2.08 -0.94 2.72", "H -2.36 0.74 0.50", "H -1.16 1.98 0.83", "H -2.23 1.40 2.13"], "nearest_atoms_of_the_slab": ["H 0.00 0.00 0.00", "H 0.70 3.17 0.19", "H 3.29 0.16 0.10", "H -2.17 3.39 -0.54", "O 4.31 -3.15 -0.75", "O 4.09 0.49 -0.37", "O 0.07 3.67 -0.39", "O -3.74 -1.06 -1.79", "O 1.66 5.31 -1.81", "O 2.81 1.95 -2.21", "O 0.48 0.23 -0.85", "H 5.23 -2.93 -0.51", "O -3.11 3.35 -0.81", "O -2.55 1.26 -2.37", "O -0.02 -4.27 -1.79", "O 4.19 5.45 -2.49", "Si 0.41 4.29 -1.84", "O 1.13 -1.91 -2.32", "O -5.31 -2.81 -0.47", "O -1.23 -0.95 -2.59", "O 5.41 2.18 -1.79", "O 5.96 6.54 -0.80", "Si 4.16 1.14 -1.83", "Si -2.69 -0.30 -2.77", "Si -5.00 -2.07 -1.89", "Si 0.30 -0.52 -2.26", "H -5.05 -3.73 -0.40", "Si 2.73 6.06 -2.78"]}}, "orbital_levels_from_the_vacuum_eV": {"about": "A thin slab's edges differ from a thick crystal's, and may be those of either face. An empty level within 1.2 eV of the vacuum is left out.", "r²SCAN+rVV10": {"clean_slab_over_the_whole_zone": {"highest_filled": -8.31, "lowest_empty": -1.59}, "free_adsorbate": {"highest_filled": -4.64}, "with_the_adsorbate_on_the_mesh": {"highest_filled": -4.93, "shares_of_those_on_the_adsorbate": [0.97]}}, "HSE06": {"clean_slab_over_the_whole_zone": {"highest_filled": -9.17, "lowest_empty": -1.4}, "free_adsorbate": {"highest_filled": -5.3}, "with_the_adsorbate_on_the_mesh": {"highest_filled": -5.58, "shares_of_those_on_the_adsorbate": [0.97]}}}, "runs_below": "They are those on the slab with its adsorbate, and any that ran out of memory. The references' had like inputs, and are left out with their warnings. The first steps were stopped after six on purpose, which the DFT code can call a failure.", "run_times": ["relaxations with a learned potential, and not DFT (161 atoms): 84 s on one shared H100.", "search for poses with the learned potential PET-MAD-S 1.6.0 and D3 (161 atoms): 2,116 s on 16 vCPUs (Intel Xeon).", "r²SCAN+rVV10 first steps from several poses in the DFT code, 3 runs (161 atoms): 264 to 580 s each on 8 vCPUs (AMD EPYC).", "r²SCAN+rVV10 relaxation, 3 runs (161 atoms): 267 to 457 s each on 8 vCPUs (AMD EPYC).", "run in the DFT code that needed more memory, 3 runs: 109 to 165 s each on 8 vCPUs (AMD EPYC, Intel Xeon).", "r²SCAN+rVV10 single point, 3 runs (161 atoms): 105 to 196 s each on 16 vCPUs (AMD EPYC).", "rev-vdW-DF2 and RPBE single points (161 atoms): 58 s on 8 vCPUs (AMD EPYC).", "HSE06 single point (161 atoms): 13 s on one H200.", "ωB97M-V single point (161 atoms): 23 s on one H200."]}